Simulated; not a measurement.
{"formula": "ZnInAlS4", "space_group": "I-4", "property": "effective masses", "method": {"name": "r²SCAN without spin–orbit coupling or phonons, as the bare bands' conductivity masses, averaged over each edge's carriers at 300 K", "program": "The DFT code and BoltzTraP2 26.3.1", "known_error": "In our tests against HSE06 with spin–orbit coupling, r²SCAN's mean masses were 8% off for the electrons of 12 semiconductors and 13% off for the holes of nine, which were mostly too light."}, "notes": ["A carrier's mass is the harmonic mean over directions.", "The distance to the next band is the least at one k-point, among the states within 0.1 eV of the edge.", "Spin–orbit coupling on its heavy atoms can change the masses markedly.", "Spin–orbit coupling splits a degenerate valence top, and can make the holes' density-of-states mass lighter.", "The remaining notes are on the crystal's structure and ground state.", "The gap in r²SCAN is typically 20 to 30% too narrow, by our tests."], "values": {"electron_mass_mₑ": 0.29, "electron_masses_by_direction_mₑ": {"in the ab plane": 0.26, "along c": 0.37}, "electron_density_of_states_mass_mₑ": 0.28, "effective_density_of_conduction_states_at_300_K_per_cm3": 3.7e+18, "conduction_bottom_at": "Γ", "distance_to_the_next_conduction_band_eV": 0.92, "hole_mass_mₑ": 1.3, "hole_masses_by_direction_mₑ": {"in the ab plane": 1.0, "along c": 2.6}, "hole_density_of_states_mass_mₑ": 5.0, "effective_density_of_valence_states_at_300_K_per_cm3": 2.8e+20, "valence_top_at": "Γ", "distance_to_the_next_valence_band_eV": 0.0}, "structure": {"cell": {"a": 5.389, "c": 10.817}, "sites": [["Zn", "2a", 0, 0, 0], ["In", "2c", 0, 0.5, 0.25], ["Al", "2d", 0, 0.5, 0.75], ["S", "8g", 0.2275, 0.2624, 0.6196]], "relaxed_in": "r²SCAN", "starting_structure": "a calculated one from the Alexandria database"}, "ground_state": {"method": "r²SCAN", "program": "dft", "energy_above_hull_meV_per_atom": 9, "magnetic_order": "none"}, "notes_on_the_results": {"notes": ["Two bands meet at the valence top, to within 5 meV."]}, "run_times": {"this_property": ["r²SCAN single point with band energies, 2 runs (7 atoms, 75 k-points): 11 s (bands at 67 k-points) and 16 s (bands at 112 k-points) on 4 vCPUs (AMD EPYC).", "r²SCAN single point with band energies, 4 runs (7 atoms, 75 k-points): from 10 s (bands at 282 k-points) to 11 s (bands at 264 k-points) on 16 vCPUs (AMD EPYC), summing to 41 s.", "BoltzTraP2, band interpolation and Boltzmann transport (7 atoms, 4 bands, 697 irreducible k-points): 34 s on 4 vCPUs (AMD EPYC).", "Together these used 15 vCPU-minutes."]}}